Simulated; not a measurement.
{"formula": "TiSn3O8", "space_group": "Immm", "property": "point defect", "of": {"defect": "Al on Ti's site"}, "method": {"name": "HSE06 supercell at one k-point, with the atoms relaxed from where r²SCAN left them after a search in PBEsol, and corrected for its size, with r²SCAN's changes of energy in a larger supercell of 252 atoms", "program": "VASP 6.6.1, with our DFT code for the band gap and the permittivities, and pydefect 0.10.1 for the correction", "known_error": "Only two deep acceptors' levels were checked, which were 0.06 and 0.13 eV deeper than measured; it binds localised holes less deeply than our study in r²SCAN, by up to 2 eV in the widest gaps; those tests had no larger supercell and no relaxation in the hybrid."}, "notes": ["Charges from +1 to −1 were calculated, in a supercell of 96 atoms whose images lie 11.3 Å apart. There, at one mean-value k-point, away from Γ, VASP relaxed twelve defect structures with PBEsol, and then, with r²SCAN, the best at each charge that the defect held. A relaxation stops, often at its first step in the second functional, once it is predicted to gain under 4 meV more in the first or 8 meV in the second, and that gain is counted. One that runs out of steps may have up to 50 meV left. The size correction (after Kumagai and Oba) uses a static permittivity of 19 to 23 by axis.", "This Al has no valence electron left to give once the defect's charge is −1, so at +1 the further holes are on the host's atoms, some of which may have formed a new bond. Only the nearest neighbours are listed, so longer bonds may be left out.", "The remaining notes are on the crystal's structure and ground state.", "The gap in r²SCAN is typically 20 to 30% too narrow, by our tests."], "caution": "Some of these results are doubtful; see the notes after them.", "values": {"host_band_gap_eV": 3.78, "stable_charges": [1, 0, -1], "further_charges_may_be_stable": true, "transition_levels": [{"charges": "+1/0", "above_valence_band_eV": 0.4, "below_conduction_band_eV": 3.38}, {"charges": "0/-1", "above_valence_band_eV": 0.5, "below_conduction_band_eV": 3.29}], "capture_of_a_carrier": {"charge_before": 0, "captures": "electron", "zero_phonon_line_eV": 3.29, "relaxation_energy_eV": 1.28, "mean_phonon_energy_meV": 54, "huang_rhys_factor": 23.6, "classical_barrier_to_nonradiative_capture_eV": 0.78, "emission_peak_if_radiative_eV": 2.0, "emission_width_at_300_K_eV": 0.7}}, "structure": {"cell": {"a": 6.291, "b": 6.669, "c": 6.681}, "sites": [["Ti", "2a", 0, 0, 0], ["Sn", "2b", 0, 0.5, 0.5], ["Sn", "4f", 0.2492, 0.5, 0], ["O", "4g", 0, 0.2997, 0], ["O", "4h", 0, 0.1964, 0.5], ["O", "8m", 0.2392, 0, 0.1906]], "relaxed_in": "r²SCAN", "starting_structure": "an ordered model of a disordered alloy, made by putting other elements into a structure from the Materials Project or the Crystallography Open Database and relaxing it with the learned potential PET-OMat"}, "ground_state": {"method": "r²SCAN", "program": "our DFT code", "energy_above_hull_meV_per_atom": 28, "magnetic_order": "none"}, "notes_on_the_results": {"notes": ["VASP then relaxed the perfect cell and four of the defect's structures in HSE06, on the same lattice. The perfect cell's atoms moved by up to 0.01 Å, which gained 0.01 eV, and the defect's structures were given the same moves beforehand. The valence-band top is the perfect cell's highest level, moved by r²SCAN's step from its k-point to the true top. The gap of 3.78 eV is HSE06's by our DFT code on r²SCAN's structure, plus the 0.02 eV by which relaxing widened it at the cell's k-point. These values leave out spin–orbit coupling, which hardly changes the ground state's gap.", "With r²SCAN, VASP also relaxed the states that are stable or nearly so in a larger supercell, of 252 atoms whose images lie 14.8 Å apart, and corrected them likewise. That changed their energies by −0.01 eV at +1, +0.03 eV at 0 and −0.01 eV at −1. HSE06 wasn't run in that cell, and its energies at those charges are given the same changes.", "As the Fermi level rises through the gap, the defect's charge goes from +1 to 0, then −1. (+1/0) lies 0.40 eV above the valence-band top and 3.38 eV below the conduction-band bottom. (0/−1) lies 0.50 eV above the valence-band top and 3.29 eV below the conduction-band bottom.", "Counting from the valence-band top, the study from r²SCAN's energies, in HSE06's gap of 3.76 eV on r²SCAN's structure, has (0/−1) at 0.78 eV. That study's energy at a charge of 0 isn't plain r²SCAN's, whose self-interaction tends to spread a carrier. The trapped hole's energy is taken from its orbital, as calculated in the same structure without that carrier.", "At a charge of −1, it has 6 O at 1.95 to 1.98 Å, where Ti had 6 O at 1.97 to 2.00 Å. At a charge of 0, with one unpaired electron and 80% of the atoms' spin on one O, it has 6 O at 1.87 to 2.04 Å, where Ti had 6 O at 1.97 to 2.00 Å. At a charge of +1, it has 6 O at 1.82 to 2.03 Å, where Ti had 6 O at 1.97 to 2.00 Å, and lies 0.3 Å off the site, and one O atom has moved 1.0 Å off its site.", "The defect's own relaxation in HSE06 gained 0.05 eV at +1, 0.03 eV at 0 and 0.01 eV at −1. With self-interaction taken out, the study in r²SCAN traps a hole 0.78 eV from the valence-band top, at a charge of 0. Methods can differ by half an eV or more on such a carrier, even on one structure.", "At a charge of 0 the defect can capture an electron from the conduction-band bottom, which frees 3.29 eV. The atoms then move, by 2.8 amu^½ Å in mass-weighted distance, and give 1.28 eV to phonons, so the emission peaks at 2.00 eV. Of that relaxation, 0.30 eV is the correction for the cell's size, mostly for the ions' polarisation beyond it. The motion and its forces are only those within the cell. By the forces that set off that motion, the phonons' mean energy is 54 meV, and so the Huang–Rhys factor is 24. That makes the band 0.62 eV wide at half its height in the cold, and 0.70 eV at 300 K. The two states' parabolas cross 0.78 eV up, which is the classical barrier to capture without light. Any error in HSE06's gap passes into these energies. Stiff modes rule the phonons' mean energy, so the Huang–Rhys factor is a lower bound. In our one test, HSE06 put the emission of C in GaN 0.6 eV too low.", "No starting structure put a second hole into the first one's distortion, so a state with two may lie lower than any here, which would deepen its level or add one.", "The charge 0 is stable by only 0.05 eV, which is within this method's error, so it may not be stable at all. In the study in r²SCAN, the last hole at a charge of +1 is bound hardly more deeply, if at all, than one that traps itself in the perfect crystal, which gains 0.26 eV with its self-interaction avoided. So it may belong or pass to the host, and that charge may not be stable. In such a compound of Ti, HSE06's gap may be too wide as well as too narrow, and the levels' depths err with it."]}, "run_times": {"this_property": ["Our DFT code, r²SCAN single point (12 atoms, 4×4×4 k-mesh): 6 s on 4 vCPUs (Intel Xeon Platinum 8375C).", "Our DFT code, HSE06 single point with band energies (12 atoms, 4×4×4 k-mesh, bands at 1 k-point): 25 s on 16 vCPUs (Intel Xeon).", "Our DFT code, r²SCAN single point with band energies (12 atoms, 5×5×5 k-mesh, bands at 4 k-points): 8 s on 4 vCPUs (Intel Xeon 6975P-C).", "Our DFT code, r²SCAN DFPT Γ-point phonons, permittivity and Born charges with their ground state (12 atoms, 108 k-points, further k-points of its own for the field's response): 29 s on 16 vCPUs (Intel Xeon).", "pydefect, finite-size charge corrections, 24 runs: 2 to 3 s each on 4 vCPUs, summing to 53 s.", "Its runs, timed or not, include those on the perfect crystal, and the semilocal search for the defect's structures."]}}